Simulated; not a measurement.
{"formula": "K2TlNpCl6", "space_group": "P2_1/c", "property": "magnetic ground state among collinear orders", "method": {"name": "r²SCAN+U (U = 1 eV on Np)", "program": "dft", "known_error": "Our tests don't give its error for the magnetic order of a compound of Np or Pu, and it can choose the wrong order, or give one to a crystal that really has none."}, "notes": ["The moments are spins alone, and a site's is that within a sphere whose radius is about 0.4 of its atom's shortest bond.", "The values with spin–orbit coupling rest on a further run, with no atom moved and the spins started along c. All the others leave it out. A small change in an actinide's spin doesn't show that the coupling matters little.", "The moments on neptunium are the spins alone, without the orbital moment, which opposes the spin and is usually as large or larger. The real moments on neptunium, and their order, may be quite different, or they may vanish.", "With spin–orbit coupling a gap in r²SCAN+U is usually too narrow, so it needn't be nearer the real one than the gap without."], "caution": "Some of these results are doubtful; see the notes after them.", "structure": {"cell": {"a": 7.474, "b": 8.164, "c": 12.797, "beta": 122.78}, "sites": [["K", "4e", 0.2078, 0.0824, 0.7423], ["Tl", "2a", 0, 0, 0], ["Np", "2d", 0.5, 0, 0.5], ["Cl", "4e", 0.1411, 0.1744, 0.4374], ["Cl", "4e", 0.2563, 0.7179, 0.4165], ["Cl", "4e", 0.4157, 0.0732, 0.2672]], "relaxed_in": "r²SCAN+U (U = 1 eV on Np)", "starting_structure": "a calculated one from the Alexandria database"}, "values": {"magnetic_order": "ferromagnetic", "kind_of_order_is_decided_in_this_method": false, "net_moment_μB_per_formula_unit": 4.0, "magnetisation_T": 0.14, "site_moments_μB": {"Np": 3.7}, "with_spin_orbit": {"sizes_of_spin_moments_μB": {"Np": 3.57}, "net_spin_moment_μB_per_formula_unit": 3.88}, "without_it_on_the_same_k_points": {"sizes_of_spin_moments_μB": {"Np": 3.7}, "net_spin_moment_μB_per_formula_unit": 4.0}, "list_of_orders": [{"order": "spins opposed in all of the Np–Np pairs at 7.47 Å and all at 7.59 Å", "energy_meV_per_magnetic_atom": -0.1}, {"order": "spins opposed in all of the Np–Np pairs at 7.47 Å and none at 7.59 Å", "energy_meV_per_magnetic_atom": -0.1}, {"order": "parallel spins", "energy_meV_per_magnetic_atom": 0}, {"order": "spins opposed in all of the Np–Np pairs at 7.47 Å and half at 7.59 Å", "energy_meV_per_magnetic_atom": 0.0}]}, "ground_state": {"method": "r²SCAN+U", "program": "dft", "energy_above_hull_meV_per_atom": 37}, "notes_on_the_results": {"notes": ["By their coarse meshes of k-points, the list's energies can be several meV off.", "The magnetic order is undecided, since the lowest states are too close to rank with confidence. One of them has opposed spins and no net moment, and the values are for another. The spins lie 7.5 Å or more apart and hardly couple, so they would be paramagnetic at all but the lowest temperatures.", "This is the lowest state found from six collinear starts. The list's distances and energies, per Np, are from rougher runs with fewer k-points, on the structure relaxed from parallel spins. The differences below zero are too small for those runs to tell, and the lowest had no final run. In the rougher runs, an opposed order at −0.1 meV per Np has a gap in r²SCAN+U that is 0.07 eV wider than parallel spins'. The list leaves out further states, from 0.0 up.", "The electrons with a U may settle in several states, and this is the lowest that a search found in this cell."]}}